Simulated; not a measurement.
{"formula": "Ca2VWO6", "space_group": "C2/m", "property": "relaxed structure and formation energy", "method": {"name": "r²SCAN+U (U = 1 eV on V and 3 eV on W)", "program": "dft", "known_error": "On oxides and halides with a U in our tests, it missed measured formation enthalpies by 0.03 eV per atom and volumes by 1% on average. Its competing phases and elements may have used any of our builds. Put on one zero, their energies agreed within 0.13 meV per atom in nine of ten, but about one magnetic run in fifty ended in another state."}, "notes": ["A learned potential took the relaxation's first steps, and DFT finished it. No distortion of lower symmetry was looked for, except any that an order of spins or orbitals brings, so the crystal may be unstable against one.", "The values with spin–orbit coupling rest on a further run, with no atom moved and the spins started along c. All the others leave it out.", "The hull is built from a list of measured and predicted phases of these elements, in the same method. Most of those were relaxed by a learned potential and then loosely by DFT, which in a few left the potential's cell as it was.", "The energies of the metals with a U, and of O₂, F₂ and Cl₂, each have a shift that is fitted to measured formation enthalpies.", "A label such as O1 counts that element's sites, in the structure's order.", "The formation energy is relative to fcc Ca, V's fitted energy, W's fitted energy and O₂'s fitted energy.", "The relaxed crystal is itself among the listed phases, one from the Materials Project.", "Its gap is called direct or indirect in the zone of the magnetic cell, which is twice as large as the crystal's primitive cell and folds its bands.", "The formation energy isn't corrected for spin–orbit coupling.", "In our tests on oxides, the gap in r²SCAN with a U missed measured ones by 0.5 eV on average, and was about as often too wide as too narrow.", "r²SCAN+U can choose the wrong magnetic order, or give one to a crystal that really has none."], "caution": "Some of these results are doubtful; see the notes after them.", "structure": {"cell": {"a": 9.476, "b": 5.506, "c": 5.51, "beta": 125.33}, "sites": [["Ca", "4i", 0.25, 0, 0.7329], ["V", "2a", 0, 0, 0], ["W", "2d", 0, 0.5, 0.5], ["O", "4i", 0.2608, 0, 0.1652], ["O", "8j", 0.052, 0.2559, 0.3116]], "relaxed_in": "r²SCAN+U (U = 1 eV on V and 3 eV on W)", "before_relaxation": {"source": "a calculated one from the Materials Project", "space_group": "C2/m", "cell": {"a": 9.646, "b": 5.619, "c": 5.598, "beta": 125.1}, "sites": [["Ca", "4i", 0.2495, 0, 0.7289], ["V", "2a", 0, 0, 0], ["W", "2d", 0, 0.5, 0.5], ["O", "4i", 0.2637, 0, 0.1605], ["O", "8j", 0.0567, 0.2573, 0.3183]]}}, "values": {"formation_energy_eV_per_atom": -2.828, "energy_above_hull_meV_per_atom": 21, "band_gap_eV": 0.88, "gap_is_direct": false, "least_direct_gap_eV": 0.99, "density_g_per_cm3": 5.82, "volume_Å3_per_atom": 11.73, "magnetic_order": "antiferromagnetic", "kind_of_order_is_decided_in_this_method": true, "net_moment_μB_per_formula_unit": 0.0, "band_gap_with_spin_orbit_eV": 0.82, "dimensions_of_bonding": 3, "is_polar": false, "nearest_neighbours_Å": {"W–O": 1.93, "V–O": 2.05, "Ca–O": 2.32}, "neighbours": {"Ca": "12 O (5 at 2.32 to 2.43 and 7 at 2.82 to 3.19 Å) [distorted CaO₁₂ cuboctahedron]", "V": "6 O (4 at 2.05 and 2 at 2.08 Å) [VO₆ octahedron, angles 87 to 93°]", "W": "6 O at 1.93 Å [WO₆ octahedron]", "O1": "1 W at 1.93 Å, 1 V at 2.08 Å and 3 Ca (1 at 2.32 and 2 at 2.82 Å)", "O2": "1 W at 1.93 Å, 1 V at 2.05 Å (W–O–V 157°) and 4 Ca (2 at 2.42 to 2.43 and 2 at 3.07 to 3.10 Å)"}, "shortest_distances_of_other_pairs_Å": {"Ca–W": 3.28, "Ca–V": 3.29, "Ca–Ca": 3.76, "V–W": 3.87}, "lowest_mixture_of_other_formulas": [{"formula": "CaV2O4", "space_group": "P2_1/c", "share_of_atoms": 0.35, "formation_energy_eV_per_atom": -2.81, "structure_is_from": "the Materials Project"}, {"formula": "Ca3WO6", "space_group": "R-3", "share_of_atoms": 0.333, "formation_energy_eV_per_atom": -3.064, "structure_is_from": "the Materials Project"}, {"formula": "CaWO4", "space_group": "I4_1/a", "share_of_atoms": 0.3, "formation_energy_eV_per_atom": -2.815, "structure_is_from": "the Materials Project"}, {"formula": "W", "share_of_atoms": 0.017}], "energy_above_that_mixture_meV_per_atom": 21}, "notes_on_the_results": {"notes": ["Through its 12 O, Ca shares faces with 6 Ca, 4 V and 4 W, and corners with 12 Ca. Through its 6 O, V shares faces with 8 Ca, and corners with 6 W. Through its 6 O, W shares faces with 8 Ca, and corners with 6 V.", "Another structure of this formula, one from the Materials Project in space group P2_1/c, lies 19 meV per atom below the crystal. That structure has a formation energy of −2.847 eV per atom and 11.7 Å³ per atom, and is listed with 20 atoms in its primitive cell. On its own mesh of k-points, that structure's gap is 0.9 eV in r²SCAN+U (a full calculation may find another magnetic order, and a gap that differs by about 1 eV).", "The Ca₃WO₆ in the mixture lies 8 meV per atom below a measured form, which is in space group P2_1/c (COD 1563081).", "The lowest calculated mixture of competing phases rests on the fitted energy of W, with which that metal's compounds are usually off by 0.1 eV for each of its atoms, and seldom by over 0.3. Alloys and other metal-rich compounds of W are left out in r²SCAN+U, and one of them might lower the mixture.", "Occupations of the d shells' natural orbitals, out of 1 for each spin, with U = 1 eV on V and 3 eV on W: V, majority 0.93, 0.90, 0.85, 0.18 × 2 and minority 0.16, 0.15, 0.07, 0.06 × 2; W, majority 0.42, 0.40, 0.39, 0.38, 0.35 and minority 0.39, 0.38 × 2, 0.36, 0.31."]}, "run_times": {"relaxation_and_ground_state": ["The learned potential PET-OMat, first guess at the structure, which DFT may not use (10 atoms): 9 s on 4 vCPUs (Intel Xeon).", "r²SCAN+U single point, 7 runs (10 atoms): from 11 s (4×4×4 k-mesh, spin-polarised) to 23 s (120 k-points, spin-polarised, light settings) on 4 vCPUs (Intel Xeon), summing to 2.1 min.", "r²SCAN+U single point, 8 runs (spin-polarised): from 6 s (20 atoms, 60 k-points, light settings) to 28 s (20 atoms, 168 k-points) on 16 vCPUs (Intel Xeon), summing to 1.9 min.", "r²SCAN+U relaxation, 4 runs: from 10 s (10 atoms, 162 k-points, 6 steps) to 62 s (20 atoms, 90 k-points, spin-polarised, 5 steps) on 16 vCPUs (Intel Xeon), summing to 1.9 min.", "r²SCAN+U single point with band energies, 4 runs (20 atoms, spin-polarised): from 18 s (60 k-points, bands at 11 k-points) to 74 s (168 k-points, bands at 96 k-points) on 16 vCPUs (Intel Xeon), summing to 3.0 min.", "r²SCAN+U+SOC single point with band energies (20 atoms, 60 k-points, bands at 11 k-points): 47 s on 16 vCPUs (Intel Xeon).", "Together these used 2.2 vCPU-hours."]}}